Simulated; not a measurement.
{"formula": "Tl2Sr3Cl8", "space_group": "C2/m", "property": "band gap", "method": {"name": "HSE06, without phonons or spin–orbit coupling, but for the values that name the coupling", "program": "dft", "known_error": "In our tests on ten halides of Tl or Pb, HSE06 without spin–orbit coupling missed the measured gap by 0.3 eV on average, either way."}, "notes": ["HSE06's band edges were sought on its k-mesh, at points where the ground state's bands lie at or near their edges, and where its own levels pointed to a narrower gap. So a place that symmetry doesn't fix is usually taken from those bands, and is only rough.", "The change that spin–orbit coupling makes to the gap is from HSE06 made self-consistent with it.", "In our tests on five halides of Tl or Pb, HSE06's gap with the coupling was 0.4 to 1.0 eV narrower than the measured one.", "Coordinates of k are in the reciprocal axes of the conventional cell."], "structure": {"cell": {"a": 15.133, "b": 8.696, "c": 7.401, "beta": 110.43}, "sites": [["Tl", "4i", 0.2757, 0, 0.8445], ["Sr", "2a", 0, 0, 0], ["Sr", "4h", 0, 0.2592, 0.5], ["Cl", "4i", 0.1042, 0, 0.413], ["Cl", "4i", 0.3841, 0, 0.5529], ["Cl", "8j", 0.113, 0.2257, 0.9005]], "relaxed_in": "r²SCAN+rVV10", "starting_structure": "a calculated one from the Alexandria database"}, "values": {"band_gap_eV": 5.35, "gap_type": "indirect", "valence_top_at": "near k = (0.24, 0, 0.28)", "conduction_bottom_at": "zone-boundary point k = (1, 0, 0)", "least_direct_gap_eV": 5.52, "least_direct_gap_at": "zone-boundary point k = (1, 0, 0)", "band_gap_with_spin_orbit_eV": 5.05, "least_direct_gap_with_spin_orbit_eV": 5.22}, "ground_state": {"method": "r²SCAN+rVV10", "program": "dft", "energy_above_hull_meV_per_atom": 99, "band_gap_eV": 4.77, "band_gap_with_spin_orbit_eV": 4.44, "magnetic_order": "none"}, "run_times": {"this_property": ["HSE06 single point with band energies, 2 runs (13 atoms): 16 s (8 k-points, bands at 1 k-point) and 27 s (16 k-points, bands at 5 k-points) on 16 vCPUs (Intel Xeon).", "HSE06+SOC single point with band energies (13 atoms, 8 k-points, bands at 1 k-point): 94 s on 16 vCPUs (Intel Xeon).", "Together these used 37 vCPU-minutes."]}}